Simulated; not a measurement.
{"formula": "Rb3Co2Cl8", "space_group": "R-3m", "property": "Bader charges", "method": {"name": "r²SCAN+U+rVV10 (U = 2.3 eV on Co), with Bader's analysis of the density", "program": "our DFT code", "known_error": "In our tests on over 100 crystals, our DFT code's and VASP's mean charges of an element differed by 0.01 e in the median, and by about 0.3 e at most, in perchlorates, where our DFT code's match a calculation with all the electrons."}, "notes": ["A Bader charge is not an oxidation state: in a salt it's usually smaller, and in an alloy it also counts how the atoms share the space.", "Our own script averages the atoms' charges, and gives any maximum of the density on a bond between two like atoms of a non-metal or metalloid to those atoms.", "Electrons between the atoms, as in an electride, count as an atom's unless the density has a maximum there.", "The remaining notes are on the crystal's structure and ground state.", "r²SCAN+U+rVV10 can choose the wrong magnetic order, or give one to a crystal that really has none."], "caution": "The crystal's structure or ground state is in some doubt; see the notes after the results.", "structure": {"cell": {"a": 7.008, "c": 26.606}, "sites": [["Rb", "3a", 0, 0, 0], ["Rb", "6c", 0, 0, 0.2062], ["Co", "6c", 0, 0, 0.4082], ["Cl", "6c", 0, 0, 0.3249], ["Cl", "18h", 0.1627, 0.8373, 0.1043]], "relaxed_in": "r²SCAN+U+rVV10 (U = 2.3 eV on Co)", "starting_structure": "a calculated one from the Alexandria database"}, "values": {"mean_charges_e": {"Rb": 0.88, "Co": 1.31, "Cl": -0.66}, "mean_basin_volumes_Å3": {"Rb": 28.3, "Co": 11.8, "Cl": 33.6}}, "ground_state": {"method": "r²SCAN+U+rVV10", "program": "our DFT code", "energy_above_hull_meV_per_atom": 46, "magnetic_order": "antiferromagnetic", "kind_of_order_is_decided_in_this_method": false}, "notes_on_the_results": {"notes": ["The remaining notes are on the crystal's structure and ground state.", "The magnetic order is undecided, since the lowest states are too close to rank with confidence.", "In its magnetic order, a distortion strains the crystal by up to 0.7% and shifts atoms by up to 0.04 Å, which is averaged out in the structure that is given.", "The crystal comes out as a metal with its U, which suits insulators: a U favours moments, and an order of charges or orbitals that would open a gap can be missed."]}, "run_times": {"this_property": ["Our DFT code, r²SCAN+U+rVV10 single point with Bader charges (26 atoms, 120 k-points, spin-polarised): 1.7 min on 16 vCPUs (AMD EPYC)."]}}